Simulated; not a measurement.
{"formula": "K2AlF5", "space_group": "P4/mmm", "property": "relaxed structure and formation energy", "method": {"name": "r²SCAN", "program": "dft", "known_error": "On oxides and halides in our tests, it missed measured formation enthalpies by 0.07 eV per atom and volumes by 1% on average. Its competing phases and elements may have used any of our builds. Put on one zero, their energies agreed within 0.13 meV per atom in nine of ten, but about one magnetic run in fifty ended in another state."}, "notes": ["A learned potential took the relaxation's first steps, and DFT finished it. No distortion of lower symmetry was looked for, except any that an order of spins or orbitals brings, so the crystal may be unstable against one.", "The hull is built from a list of measured and predicted phases of these elements, in the same method. Most of those were relaxed by a learned potential and then loosely by DFT, which in a few left the potential's cell as it was.", "A label such as F1 counts that element's sites, in the structure's order.", "The formation energy is relative to bcc K, fcc Al and F₂ molecules.", "A real form can lie above another if it is made at high pressure or temperature. DFT can also misrank two forms, as r²SCAN puts rutile above anatase, and hcp Co above bcc.", "The gap of a halide in r²SCAN is typically 25 to 35% too narrow, by our tests."], "values": {"formation_energy_eV_per_atom": -3.521, "energy_above_hull_meV_per_atom": 10, "cohesive_energy_eV_per_atom": 4.73, "band_gap_eV": 7.44, "gap_is_direct": false, "least_direct_gap_eV": 7.48, "density_g_per_cm3": 2.59, "volume_Å3_per_atom": 16.06, "magnetic_order": "none", "dimensions_of_bonding": 3, "is_polar": false, "nearest_neighbours_Å": {"Al–F": 1.79, "K–F": 2.8}, "neighbours": {"K": "10 F (8 at 2.80 and 2 at 2.95 Å)", "Al": "6 F (4 at 1.79 and 2 at 1.84 Å) [AlF₆ octahedron]", "F1": "2 Al at 1.84 Å (180° apart) and 4 K at 2.95 Å", "F2": "1 Al at 1.79 Å and 4 K at 2.80 Å"}, "shortest_distances_of_other_pairs_Å": {"K–Al": 3.48, "K–K": 3.69, "Al–Al": 3.69}, "lowest_mixture_of_other_formulas": [{"formula": "K3AlF6", "space_group": "I4/m", "share_of_atoms": 0.625, "formation_energy_eV_per_atom": -3.439, "structure_is_from": "the Materials Project"}, {"formula": "KAlF4", "space_group": "P2_1/m", "share_of_atoms": 0.375, "formation_energy_eV_per_atom": -3.653, "structure_is_from": "the Materials Project"}], "energy_above_that_mixture_meV_per_atom": -2}, "measured": ["Measured at an unlisted temperature: a = 5.965 Å and c = 3.699 Å (Journal of Fluorine Chemistry, 1996; COD 1000479). The relaxed volume is 2.4% smaller. In the measured cell, the relaxed fractional coordinates put every atom within 0.04 Å of its measured place.", "Measured on K2AlF5 (K2AlF5-3, orthorhombic Pbcn): density 2.97 g/cm³ (single crystal, 293 K, X-ray density, single-crystal X-ray diffraction).", "Measured on K2AlF5 (K2AlF5-2, orthorhombic Pbcn): density 2.959 g/cm³ (single crystal, 293 K, X-ray density, single-crystal X-ray diffraction).", "Measured: volume 16.45 Å³/atom (diffraction)."], "structure": {"cell": {"a": 5.901, "c": 3.69}, "sites": [["K", "2e", 0, 0.5, 0.5], ["Al", "1a", 0, 0, 0], ["F", "1b", 0, 0, 0.5], ["F", "4j", 0.2142, 0.2142, 0]], "relaxed_in": "r²SCAN", "before_relaxation": {"source": "a measured one from the Crystallography Open Database", "space_group": "P4/mmm", "cell": {"a": 5.965, "c": 3.699}, "sites": [["K", "2e", 0, 0.5, 0.5], ["Al", "1a", 0, 0, 0], ["F", "1b", 0, 0, 0.5], ["F", "4j", 0.219, 0.219, 0]]}}, "notes_on_the_results": {"notes": ["Through its 6 F, Al shares corners with 2 Al (Al–F–Al 180°). That count leaves out K.", "The crystal lies 10 meV per atom above another structure of this formula, one built by analogy with a form of K₂FeF₅, in space group Pnma. That structure has a formation energy of −3.531 eV per atom and 13.8 Å³ per atom, and is listed with 32 atoms in its primitive cell. On its own mesh of k-points, that structure's gap is 8.0 eV in r²SCAN.", "The relaxed crystal is itself among the listed phases, one from the Materials Project, and the Materials Project or the COD lists a sample in its space group.", "No moments survive from a start with parallel spins.", "The band gap is indirect, from Z to Γ. The least direct gap lies at Γ."]}, "run_times": {"relaxation_and_ground_state": ["r²SCAN single point, 2 runs (8 atoms): 6 s (72 k-points, spin-polarised) and 8 s (300 k-points) on 4 vCPUs (AMD EPYC).", "r²SCAN relaxation (8 atoms, 72 k-points, 5 steps): 6 s on 4 vCPUs (AMD EPYC).", "r²SCAN single point with band energies, 2 runs (8 atoms, 72 k-points): 5 s (bands at 16 k-points) and 6 s (bands at 54 k-points) on 4 vCPUs (AMD EPYC).", "Together these used 2.1 vCPU-minutes."]}}